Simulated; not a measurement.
{"formula": "Ba2CuO2Cl", "space_group": "R-3m", "property": "Seebeck coefficient against doping and temperature", "of": {"carriers": "electrons"}, "method": {"name": "Boltzmann equation at a constant relaxation time, on HSE06's bands with spin–orbit coupling, as our own script fitted them to its levels and r²SCAN's", "program": "The DFT code and BoltzTraP2 26.3.1", "known_error": "In our only tests with gaps over 1 eV in r²SCAN, on three oxides and TiCoSb, whose gaps reach 2.2 eV, it fell short of all 14 measured coefficients, typically by a third. Our checks add no k-points between the lines that a note describes, so a value can occasionally be off by several times what they show, above all where many bands cross near an edge, as in a supercell."}, "notes": ["Each mass is that of one parabolic band with as many electrons and the same conductivity or Seebeck coefficient.", "While one sign of carrier conducts, the coefficient depends on how the relaxation time changes with energy, and not on its length. The second set of values has scattering in proportion to the density of states, which in doped crystals missed measurements by more, nearly always falling short, and sometimes had the wrong sign.", "The highest power factor is sought among the dopings of 10¹⁷ to 10²¹ per cm³ that give the coefficient the carriers' own sign, and leave the Fermi level within 0.5 eV of the gap.", "Doping only moves the Fermi level in the static crystal's bands, which is crude at 10²¹ per cm³. Phonon drag and polarons are left out, and whether the crystal can be so doped or so heated isn't calculated.", "The remaining notes are on the crystal's structure and ground state.", "r²SCAN puts Cu's and Ag's filled d levels too high, so such a compound's gap is typically 0.8 to 1.5 eV too narrow, and can close."], "caution": "Some of these results are doubtful; see the notes after them.", "values": {"net_doping_per_cm3": [1e+18, 1e+19, 1e+20, 1e+21], "seebeck_coefficient_microvolt_per_K": {"300 K": [-632, -434, -242, -79], "600 K": [-713, -515, -318, -130], "900 K": [-752, -553, -355, -160]}, "seebeck_coefficient_with_scattering_by_density_of_states_microvolt_per_K": {"300 K": [-578, -380, -194, -67], "600 K": [-677, -479, -284, -110], "900 K": [-722, -524, -327, -137]}, "seebeck_coefficient_by_axis_microvolt_per_K": {"a": {"300 K": [-637, -439, -247, -81], "600 K": [-716, -518, -320, -131], "900 K": [-752, -554, -355, -159]}, "c": {"300 K": [-567, -368, -170, 19], "600 K": [-638, -440, -243, -97], "900 K": [-740, -542, -350, -221]}}, "conductivity_over_relaxation_time_1e18_per_ohm_m_s": {"300 K": [0.023, 0.23, 2.3, 20], "600 K": [0.02, 0.2, 2.0, 19], "900 K": [0.019, 0.19, 1.8, 17]}, "conductivity_over_relaxation_time_by_axis_1e18_per_ohm_m_s": {"a": {"300 K": [0.032, 0.32, 3.2, 29], "600 K": [0.03, 0.3, 2.9, 27], "900 K": [0.027, 0.27, 2.7, 25]}, "c": {"300 K": [0.0047, 0.046, 0.4, 1.1], "600 K": [0.0022, 0.022, 0.2, 1.0], "900 K": [0.0016, 0.016, 0.15, 1.2]}}, "fermi_level_above_the_conduction_band_bottom_eV": {"300 K": [-0.12, -0.06, 0.0, 0.11], "600 K": [-0.31, -0.19, -0.06, 0.09], "900 K": [-0.51, -0.33, -0.15, 0.07]}, "conductivity_mass_in_electron_masses": {"300 K": [1.2, 1.2, 1.3, 1.4], "600 K": [1.4, 1.4, 1.4, 1.5], "900 K": [1.5, 1.5, 1.5, 1.6]}, "seebeck_mass_in_electron_masses": {"300 K": [2.9, 2.9, 3.0, 2.7], "600 K": [2.7, 2.7, 2.7, 2.5], "900 K": [2.5, 2.5, 2.4, 2.2]}, "highest_power_factor_over_relaxation_time_1e10_W_per_m_K2_s": {"300 K": 16, "600 K": 33, "900 K": 45}, "doping_at_that_power_factor_per_cm3": {"300 K": 3e+20, "600 K": 6e+20, "900 K": 8e+20}, "seebeck_coefficient_at_that_power_factor_microvolt_per_K": {"300 K": -150, "600 K": -166, "900 K": -176}, "gap_of_these_bands_eV": 3.87}, "structure": {"cell": {"a": 4.282, "c": 28.382}, "sites": [["Ba", "6c", 0, 0, 0.2456], ["Cu", "3a", 0, 0, 0], ["O", "6c", 0, 0, 0.063], ["Cl", "3b", 0, 0, 0.5]], "relaxed_in": "r²SCAN", "starting_structure": "a measured one from the Crystallography Open Database"}, "ground_state": {"method": "r²SCAN", "program": "dft", "energy_above_hull_meV_per_atom": 0, "magnetic_order": "none"}, "notes_on_the_results": {"notes": ["The bands are r²SCAN's, corrected by a fit to HSE06's own levels at 51 k-points. Near the edges the fit misses a point that is left out of it by about 3 meV, on average.", "The bands have a gap of 3.87 eV, against a gap of 2.58 eV in r²SCAN with spin–orbit coupling.", "Within 0.3 eV of their bottom, the conduction bands have minima at the zone-boundary point k = (0.5, 0, 0.5) (3 valleys) and at Γ (one valley, 0.22 eV higher). Here k is in the reciprocal axes of the conventional cell. Valleys with a barrier of under 15 meV between them count as one. Where two bands cross, the interpolation can make the crossing look like a valley.", "The sums count the calculated bands' states within 1.2 eV of the band edges, with BoltzTraP2's limit on the Fermi function's argument (fd._FD_XMAX) set to 60. For the second set, our script finds the mean squared velocity at each energy in bins of 0.005 meV, on up to eight randomly shifted k-meshes.", "BoltzTraP2 interpolated the bands from 586 k-points that symmetry leaves distinct, and misses further points near the edges by about 1 meV. The crystal's lattice planes lie up to 9.5 Å apart, so each k-point near a band edge was put on a line of 16 across the zone, at right angles to those planes. As a check, the sums were repeated with lines of half as many, and with a Fourier series that is smoother from one line to the next, each time with other random shifts. That changes the given tables of Seebeck coefficients and conductivities by 1% or less, with a coefficient's size taken as at least 86 μV/K and at most 500.", "The values without an axis are for grains of all orientations side by side. It can conduct under 5% as well along c as it does at best, so the coefficient there is of little use."]}, "run_times": {"this_property": ["r²SCAN+SOC single point with band energies, 2 runs (6 atoms, 81 k-points): 7 s (bands at 42 k-points) and 10 s (bands at 97 k-points) on 16 vCPUs (AMD EPYC).", "r²SCAN+SOC single point with band energies, 2 runs (6 atoms, 81 k-points, bands at 8 k-points): 8 to 14 s each on 4 vCPUs (AMD EPYC).", "Gaussian-process model of a hybrid's correction to the bands, 3 runs: 1 s each on 4 vCPUs (AMD EPYC), summing to 3 s.", "HSE06+SOC single point with band energies, 2 runs (6 atoms, 49 k-points, light settings): 65 s (bands at 24 k-points) and 67 s (bands at 19 k-points) on 16 vCPUs (AMD EPYC).", "r²SCAN+SOC single point with band energies, 3 runs (6 atoms, 81 k-points): from 49 s (bands at 158 k-points) to 69 s (bands at 157 k-points) on 16 vCPUs (Intel Xeon), summing to 2.8 min.", "BoltzTraP2, band interpolation and Boltzmann transport, 3 runs (6 atoms, 5 bands): from 13 s (298 irreducible k-points) to 23 s (586 irreducible k-points) on 4 vCPUs (Intel Xeon), summing to 55 s.", "BoltzTraP2, band interpolation and search for valleys (6 atoms, 5 bands, 119 irreducible k-points): 3 s on 4 vCPUs (Intel Xeon).", "Together these used 90 vCPU-minutes."]}}